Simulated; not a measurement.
{"formula": "Sr3Th3UN8", "space_group": "R-3m", "property": "orbital make-up of the electronic states", "method": {"name": "r²SCAN, with Löwdin's projections of the states", "program": "our DFT code", "known_error": "In our tests on 61 crystals, our DFT code and VASP agreed within 0.05 eV on a centre and 1 point on a share nine times in ten, but another choice of orbitals often changes a share by 10 to 60% of itself, and typically moves a centre by 0.1 eV, or by 0.3 for an early metal's d and 0.7 for a metal's p."}, "notes": ["Our DFT code projects the states on free atoms' orbitals, made orthogonal by Löwdin's method, and our own script averages over energy, so counts and shares are approximate.", "A shell's centre is the mean energy of the middle 80% of its filled states, over all its element's atoms, and its marks are the means around their 10% and 90% points. Its count includes its share of the bonds, so a formally empty shell has one too.", "What a shell has below the lowest energy that is counted, as in the 2s bands of N, O and F, is left out, so its count can be short.", "Energies are from the valence-band top, and states are counted down to −12 eV. A shell may have gaps between its marks, so its centre is a mean and needn't be a level. Weight in a distant band can pull a mark far out, and the centre too.", "In reality the 5f states of U are much changed by spin–orbit coupling and by correlation, which are left out, so their figures are only a rough guide.", "The shares of the highest filled and the lowest empty state are means over any states that are degenerate with them. Those within 0.3 eV can differ, since a flatter band nearby can outweigh that state.", "In reality the 5f states of Th and U are much changed by spin–orbit coupling and by correlation, which are left out, so their figures are only a rough guide.", "The rest of the states lies in shells that aren't named, such as most elements' outer s, or in no orbital, as between the atoms. Most metals' empty p shells aren't projected on, so their neighbours' counts and shares take in part of that weight.", "The empty d shell of Sr is projected on for the shares, and not for the counts.", "The d shells of Sr, Th and U are wide enough to take in part of the neighbours' states, so their weight in the filled states can be too high.", "The f shell of Th is empty in the free atom, so its count is mixed in from other states, and its weight in the filled states depends much on the projection.", "r²SCAN puts the empty f levels of Th too low, so their share of the lowest empty states can be too high.", "These states are calculated without spin–orbit coupling, which would split Th 5f and Th 6d.", "The remaining notes are on the crystal's structure and ground state.", "In our tests against measurement, r²SCAN bound U₂N₃ too strongly, by 0.12 to 0.15 eV per atom, though it had UN's formation energy right.", "The gap in r²SCAN is typically 20 to 30% too narrow, by our tests.", "With spin–orbit coupling a gap in r²SCAN is usually too narrow, so it needn't be nearer the real one than the gap without."], "structure": {"cell": {"a": 7.321, "c": 18.124}, "sites": [["Sr", "9d", 0.5, 0, 0.5], ["Th", "9e", 0.5, 0, 0], ["U", "3a", 0, 0, 0], ["N", "6c", 0, 0, 0.2623], ["N", "18h", 0.1502, 0.8498, 0.0619]], "relaxed_in": "r²SCAN", "starting_structure": "a calculated one from the Alexandria database"}, "values": {"filled_shells": {"Th 6d": {"electrons_per_atom": 1.8, "centre_eV": -2.14, "lower_mark_eV": -6.0, "upper_mark_eV": -0.8}, "Th 5f": {"electrons_per_atom": 0.7, "centre_eV": -1.3, "lower_mark_eV": -5.0, "upper_mark_eV": -0.4}, "U 6d": {"electrons_per_atom": 2.0, "centre_eV": -2.48, "lower_mark_eV": -3.7, "upper_mark_eV": -1.3}, "U 5f": {"electrons_per_atom": 2.6, "centre_eV": -1.18, "lower_mark_eV": -3.5, "upper_mark_eV": -0.4}, "N 2p": {"electrons_per_atom": 4.1, "centre_eV": -1.59, "lower_mark_eV": -2.8, "upper_mark_eV": -0.5}}, "shares_within_0.3_eV_of_the_valence_band_top_percent": {"N 2p": 72, "U 5f": 6, "Th 5f": 6, "Sr 4d": 4, "Th 6d": 3, "the rest": 9}, "shares_within_0.3_eV_of_the_conduction_band_bottom_percent": {"U 5f": 70, "Sr 4d": 13, "Th 6d": 9, "Th 5f": 3, "N 2p": 3, "the rest": 2}, "shares_of_the_highest_filled_state_percent": {"N 2p": 78, "Th 5f": 7, "U 5f": 4, "the rest": 11}, "shares_of_the_lowest_empty_state_percent": {"U 5f": 57, "Sr 4d": 20, "Th 6d": 16, "Th 5f": 3, "N 2p": 2, "the rest": 2}}, "ground_state": {"method": "r²SCAN", "program": "our DFT code", "energy_above_hull_meV_per_atom": 34, "magnetic_order": "none"}, "run_times": {"this_property": ["Our DFT code, r²SCAN single point with density of states, 2 runs (15 atoms, 5×5×5 k-mesh, 10×10×10 k-mesh for the density of states): 24 to 41 s each on 16 vCPUs (Intel Xeon).", "Of these, the runs added for the analysis of the shells (methods run: r²SCAN) used 6.4 vCPU-minutes.", "Of these, the runs added for the analysis of the band edges (methods run: r²SCAN) used 11 vCPU-minutes.", "A calculation may also rest on runs that weren't added for it."]}}